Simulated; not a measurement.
{"formula": "Na2MgNiF6", "space_group": "P2_1/c", "property": "effective masses", "method": {"name": "r²SCAN+U without spin–orbit coupling or phonons, as the bare bands' conductivity masses, averaged over each edge's carriers at 300 K", "program": "The DFT code and BoltzTraP2 26.3.1"}, "notes": ["A carrier's mass is the harmonic mean over directions.", "The distance to the next band is the least at one k-point, among the states within 0.1 eV of the edge.", "The moments are held in their order, which a real crystal may have lost at 300 K. Another order, even of nearly the same energy, can halve or double a heavy mass.", "Values are capped at 50 mₑ. A heavier mass is only rough, and the interpolation's noise can make it far too light.", "These masses can depend strongly on the U, and with the same U two codes differed by a quarter in one of our tests. Real carriers in such a crystal may hop as small polarons, which are left out.", "Coordinates of k are in the reciprocal axes of the conventional cell.", "The remaining notes are on the crystal's structure and ground state.", "In our tests on five chlorides and bromides, the gap in r²SCAN with a U was up to 1.5 eV too narrow. We have tested no fluoride, whose gap may be several eV too narrow.", "r²SCAN+U can choose the wrong magnetic order, or give one to a crystal that really has none."], "caution": "Some of these results are doubtful; see the notes after them.", "values": {"electron_mass_mₑ": 23, "electron_masses_by_direction_mₑ": {"along b": 12, "along a": 22, "normal to the ab plane": "over 50"}, "electron_density_of_states_mass_mₑ": 16, "effective_density_of_conduction_states_at_300_K_per_cm3": 1.5e+21, "conduction_bottom_at": "zone-boundary point k = (0.5, 0.5, −0.5)", "distance_to_the_next_conduction_band_of_its_spin_eV": 0.0, "hole_mass_mₑ": 20, "hole_masses_by_direction_mₑ": {"along b": 15, "at 3° from a": 17, "at 3° from the normal to the ab plane": 40}, "hole_density_of_states_mass_mₑ": 17, "effective_density_of_valence_states_at_300_K_per_cm3": 1.7e+21, "valence_top_at": "zone-boundary point k = (0.5, 0.5, −0.5)", "distance_to_the_next_valence_band_of_its_spin_eV": 0.0}, "structure": {"cell": {"a": 5.326, "b": 5.509, "c": 9.303, "beta": 124.8}, "sites": [["Na", "4e", 0.2658, 0.0565, 0.75], ["Mg", "2a", 0, 0, 0], ["Ni", "2d", 0.5, 0, 0.5], ["F", "4e", 0.148, 0.0333, 0.2482], ["F", "4e", 0.2493, 0.7042, 0.0526], ["F", "4e", 0.3511, 0.2003, 0.052]], "relaxed_in": "r²SCAN+U (U = 2.4 eV on Ni)", "starting_structure": "a calculated one from the Alexandria database"}, "ground_state": {"method": "r²SCAN+U", "program": "dft", "energy_above_hull_meV_per_atom": 3, "magnetic_order": "antiferromagnetic", "kind_of_order_is_decided_in_this_method": false}, "notes_on_the_results": {"notes": ["Electrons, whose edge lies at the zone-boundary point k = (0.5, 0.5, −0.5): 12.0 mₑ along b, 22.2 along a and 520 normal to the ab plane, with a harmonic mean of 23.0. Their density-of-states mass, with all bands and valleys, is 15.6 mₑ. At the edge's own wavevector, the next band of its spin lies 0.10 eV higher. Among the states within 0.1 eV of the edge, that vertical distance falls to zero.", "The remaining notes are on the crystal's structure and ground state.", "The magnetic order is undecided, since the lowest states are too close to rank with confidence.", "The gap depends on the order: in r²SCAN+U and on the same k-points, another state, with a net moment of 2.0 μB per formula unit, has a gap that is 0.08 eV narrower."], "on_the_method": {"known_error": "We have no test on magnets or on bands as narrow as its electrons' and holes', whose masses depend strongly on the functional and the U, and whose real carriers often hop as small polarons."}}, "run_times": {"this_property": ["r²SCAN+U single point with band energies, 4 runs (20 atoms, 200 k-points, spin-polarised): from 51 s (bands at 279 k-points) to 86 s (bands at 122 k-points) on 16 vCPUs (Intel Xeon), summing to 4.5 min.", "BoltzTraP2, band interpolation and Boltzmann transport (20 atoms, 14 bands, 373 irreducible k-points): 9 s on 4 vCPUs (AMD EPYC).", "Together these used 72 vCPU-minutes."]}}